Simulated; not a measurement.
{"formula": "Mn2NbV3O12", "space_group": "C2/m", "property": "electric field gradients and quadrupole couplings", "method": {"name": "r²SCAN+U (U = 1.7 eV on Mn and 1 eV on V)", "program": "dft", "known_error": "In our tests on 74 crystals, none a known magnet or with a U, 83 quadrupole couplings lay typically 10% from the measured ones, but small ones can be far off, and in four salts with nearly degenerate d orbitals Fe's Mössbauer splittings were mostly 1.6 to 3 times too large."}, "notes": ["The gradients are for atoms at rest. Vzz is the tensor's principal value of largest size. A coupling is the size of eQVzz/h, for the isotope's tabulated quadrupole moment Q (Stone, IAEA, INDC(NDS)-0833, 2021). A site's number counts its element's sites in the structure's order.", "The gradients are those of the magnetic state, whose order, uneven filling of the orbitals or slight distortion can give a site a gradient or an asymmetry that the structure's symmetry forbids. Where it makes a site's atoms differ, the largest is given. An NQR line leaves out the hyperfine field of that order, which would split it.", "The remaining notes are on the crystal's structure and ground state.", "In our tests on oxides of divalent Mn or Ni, the gap in r²SCAN with a U was mostly too narrow, by up to 1.8 eV.", "r²SCAN+U can choose the wrong magnetic order, or give one to a crystal that really has none."], "caution": "Some of these results are doubtful; see the notes after them.", "values": {"sites": {"Mn1": {"Vzz_1e21_V_per_m2": -7.47, "asymmetry": 0.64, "isotope": "55Mn", "quadrupole_coupling_size_MHz": 59.6, "highest_NQR_line_MHz": 16.7}, "Mn2": {"Vzz_1e21_V_per_m2": -4.49, "asymmetry": 0.96, "isotope": "55Mn", "quadrupole_coupling_size_MHz": 35.8, "highest_NQR_line_MHz": 9.53}, "Mn3": {"Vzz_1e21_V_per_m2": 5.36, "asymmetry": 0.67, "isotope": "55Mn", "quadrupole_coupling_size_MHz": 42.8, "highest_NQR_line_MHz": 11.9}, "Nb": {"Vzz_1e21_V_per_m2": 6.18, "asymmetry": 0.14, "Vzz_axis": "at 30° to its shortest bond (to O)", "isotope": "93Nb", "quadrupole_coupling_size_MHz": 47.8, "highest_NQR_line_MHz": 7.95}, "V1": {"Vzz_1e21_V_per_m2": 4.84, "asymmetry": 0.07, "isotope": "51V", "quadrupole_coupling_size_MHz": 6.09, "highest_NQR_line_MHz": 1.3}, "V2": {"Vzz_1e21_V_per_m2": 5.26, "asymmetry": 0.63, "isotope": "51V", "quadrupole_coupling_size_MHz": 6.61, "highest_NQR_line_MHz": 1.36}, "O1": {"Vzz_1e21_V_per_m2": 2.1, "asymmetry": 0.72, "isotope": "17O", "quadrupole_coupling_size_MHz": 1.3, "highest_NQR_line_MHz": 0.36}, "O2": {"Vzz_1e21_V_per_m2": 5.61, "asymmetry": 0.45, "isotope": "17O", "quadrupole_coupling_size_MHz": 3.47, "highest_NQR_line_MHz": 1.0}, "O3": {"Vzz_1e21_V_per_m2": 3.52, "asymmetry": 0.42, "isotope": "17O", "quadrupole_coupling_size_MHz": 2.18, "highest_NQR_line_MHz": 0.634}, "O4": {"Vzz_1e21_V_per_m2": -3.41, "asymmetry": 0.3, "isotope": "17O", "quadrupole_coupling_size_MHz": 2.11, "highest_NQR_line_MHz": 0.623}, "O5": {"Vzz_1e21_V_per_m2": 5.5, "asymmetry": 0.35, "isotope": "17O", "quadrupole_coupling_size_MHz": 3.4, "highest_NQR_line_MHz": 0.997}, "O6": {"Vzz_1e21_V_per_m2": -1.91, "asymmetry": 0.53, "isotope": "17O", "quadrupole_coupling_size_MHz": 1.18, "highest_NQR_line_MHz": 0.338}, "O7": {"Vzz_1e21_V_per_m2": -3.59, "asymmetry": 0.19, "isotope": "17O", "quadrupole_coupling_size_MHz": 2.22, "highest_NQR_line_MHz": 0.663}, "O8": {"Vzz_1e21_V_per_m2": 4.26, "asymmetry": 0.61, "isotope": "17O", "quadrupole_coupling_size_MHz": 2.64, "highest_NQR_line_MHz": 0.745}, "O9": {"Vzz_1e21_V_per_m2": -1.68, "asymmetry": 0.43, "isotope": "17O", "quadrupole_coupling_size_MHz": 1.04, "highest_NQR_line_MHz": 0.301}}}, "structure": {"cell": {"a": 18.424, "b": 7.137, "c": 6.772, "beta": 108.99}, "sites": [["Mn", "2a", 0, 0, 0], ["Mn", "2b", 0, 0.5, 0], ["Mn", "4f", 0.25, 0.25, 0.5], ["Nb", "4i", 0.0927, 0, 0.5492], ["V", "4i", 0.4046, 0, 0.4556], ["V", "8j", 0.1562, 0.2532, 0.9668], ["O", "4i", 0.0075, 0, 0.3108], ["O", "4i", 0.1533, 0, 0.8822], ["O", "4i", 0.1751, 0, 0.4571], ["O", "4i", 0.3281, 0, 0.5355], ["O", "4i", 0.3445, 0, 0.1163], ["O", "4i", 0.4804, 0, 0.6756], ["O", "8j", 0.0791, 0.2542, 0.0466], ["O", "8j", 0.0983, 0.2596, 0.6399], ["O", "8j", 0.2334, 0.2514, 0.1809]], "relaxed_in": "r²SCAN+U (U = 1.7 eV on Mn and 1 eV on V)", "starting_structure": "a calculated one from the Open Quantum Materials Database"}, "ground_state": {"method": "r²SCAN+U", "program": "dft", "energy_above_hull_meV_per_atom": 17, "magnetic_order": "ferromagnetic", "kind_of_order_is_decided_in_this_method": false}, "notes_on_the_results": {"notes": ["By Löwdin's projections, Nb's d orbitals hold 3.08 electrons, and dxy + dx²−y² − (dxz + dyz)/2 − dz² is +0.01, with z along the axis of Vzz. These counts move charge from anions to cations, so they compare only between sites with like neighbours, and to about 0.03 electron. A positive imbalance makes Vzz more positive, but uneven p orbitals, which aren't counted, often outweigh it.", "Where the asymmetry is near 1, Vzz's sign and axis say little.", "The remaining notes are on the crystal's structure and ground state.", "The magnetic order is undecided, since the lowest states are too close to rank with confidence.", "The gap depends on the order: in r²SCAN+U and on the same k-points, another state, with opposed spins and no net moment, has a gap that is 0.30 eV wider."]}, "run_times": {"this_property": ["r²SCAN+U single point with electric field gradients (36 atoms, 120 k-points, spin-polarised): 1.8 min on 16 vCPUs (Intel Xeon).", "r²SCAN+U single point (36 atoms, 120 k-points, spin-polarised): 2.1 min on 16 vCPUs (Intel Xeon).", "Together these used 62 vCPU-minutes."]}}